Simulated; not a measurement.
{"material": "amorphous Hf₇₅Ti₂₅ oxide", "nominal_atomic_percent": {"Hf": 25.0, "O": 66.67, "Ti": 8.33}, "how_its_cells_were_made": "The learned potential PET-MAD-S 1.6 cooled 6 melts of about 100 atoms (starting temperature 4100 to 4400 K) at 90 to 96 K/ps, with its pressure corrected to DFT's, to 45% of their starting temperature, and then to 300 K in a few ps. VASP, in r²SCAN+rVV10 without spin, then relaxed each glass's atoms and volume at 0 K. Springs kept the hot anions from pairing. So fast a quench leaves more disorder than a real glass has, and the composition may really crystallise or unmix.", "cell": "Number 6 of 6. One cell's values scatter about the glass's.", "atoms_in_the_cell": {"Hf": 25, "O": 66, "Ti": 8}, "structure": {"method": "A learned potential's quench, last relaxed in r²SCAN+rVV10 by our DFT code.", "cubic_cell_side_angstrom": 10.586, "positions_angstrom": {"Hf": [[9.51, 4.21, 3.89], [4.14, 2.64, 1.06], [7.17, 6.41, 8.58], [6.34, 2.22, 9.01], [2.09, 5.22, 6.39], [5.83, 8.43, 2.7], [8.82, 7.02, 2.38], [4.51, 0.35, 4.19], [1.44, 2.71, 9.48], [8.77, 9.57, 4.76], [9.02, 3.9, 0.25], [1.7, 2.42, 4.14], [7.29, 9.53, 10.37], [1.41, 10.46, 6.34], [3.71, 0.39, 9.15], [7.3, 1.39, 2.47], [1.54, 5.7, 0.72], [2.57, 9.96, 1.72], [4.21, 2.66, 6.63], [7.36, 2.39, 5.82], [6.49, 4.71, 2.66], [10.24, 1.05, 1.89], [6.39, 9.76, 7.25], [1.23, 7.31, 3.74], [3.32, 8.04, 8.89]], "O": [[7.49, 8.39, 6.03], [0.44, 1.36, 8.05], [2.93, 1.09, 5.41], [9.1, 6.73, 7.92], [5.31, 7.36, 4.52], [7.52, 0.36, 5.89], [6.57, 5.89, 6.77], [10.3, 5.99, 3.49], [9.53, 9.8, 9.32], [6.06, 2.82, 1.79], [7.34, 0.35, 8.77], [5.15, 1.0, 7.65], [1.42, 0.67, 2.93], [5.42, 1.96, 5.07], [5.19, 1.2, 10.34], [10.53, 6.9, 0.93], [10.13, 8.47, 3.65], [2.05, 8.89, 5.12], [8.16, 2.49, 9.7], [3.08, 3.74, 5.28], [3.13, 3.08, 2.85], [7.62, 3.01, 3.86], [0.32, 4.35, 10.4], [5.25, 3.71, 9.92], [8.59, 8.22, 0.62], [8.78, 2.51, 1.68], [0.86, 7.91, 9.02], [0.36, 1.48, 5.51], [6.15, 3.24, 7.23], [2.96, 2.06, 8.16], [4.87, 9.29, 8.62], [8.94, 3.76, 5.82], [2.57, 1.41, 0.09], [2.03, 5.48, 2.58], [2.02, 8.07, 2.13], [0.2, 2.9, 2.89], [8.59, 4.94, 1.97], [2.43, 9.82, 7.88], [3.96, 9.13, 3.3], [5.13, 6.53, 9.12], [0.95, 3.94, 7.72], [4.79, 9.54, 5.84], [7.18, 8.39, 8.67], [3.63, 4.56, 7.67], [5.76, 9.07, 0.86], [3.06, 9.4, 10.43], [10.21, 9.37, 6.37], [7.89, 5.73, 4.17], [7.79, 5.15, 9.93], [4.57, 4.88, 1.83], [0.69, 6.67, 6.25], [0.49, 9.9, 0.96], [3.3, 7.21, 7.01], [8.8, 2.0, 7.37], [4.03, 0.84, 2.26], [10.43, 1.79, 10.44], [8.17, 0.27, 1.01], [2.88, 6.31, 4.7], [6.66, 6.65, 2.03], [6.31, 10.43, 3.4], [7.69, 8.35, 3.51], [2.8, 3.98, 10.54], [9.03, 0.55, 3.48], [2.84, 6.42, 10.01], [0.68, 4.02, 5.16], [5.33, 4.78, 4.25]], "Ti": [[10.39, 2.85, 6.67], [3.73, 8.04, 5.42], [3.65, 4.82, 3.45], [6.87, 6.76, 5.28], [4.12, 5.03, 9.39], [10.37, 8.59, 10.51], [9.33, 1.04, 8.98], [10.42, 7.73, 7.45]]}}, "density": {"method": "The volume that VASP's r²SCAN+rVV10 gave after the learned potential's quench.", "known_error": "It was 4% from the measured density (root mean square) in 45 oxide glasses and dense films.", "g_per_cm3": 8.26}, "thermal_conductivity": {"method": "Calculated by the harmonic theory of Allen and Feldman, in r²SCAN+rVV10 without spin, by our plane-wave PAW DFT code. That relaxed the cell's atoms again at its volume, to 0.003 eV/Å, and found its force constants by perturbation theory, at 500 eV and Γ. They were interpolated to 4×4×4 wavevectors, with the long-ranged forces of the Born charges. A mode's diffusivity sums its couplings to the others by the heat flux, and we gave that sum's delta function a Gaussian's standard deviation of 1.2 meV, which is four spacings of the lower half of the modes. The modes have Bose–Einstein statistics, and the structure is frozen at every temperature. Anharmonicity, the long free paths of sound waves, any electrons' heat and a film's interfaces are left out.", "known_error": "It usually reads low, and it failed its check on films. For about 55 bulk oxide glasses at room temperature, it gave a median 0.8 of the measured value, and 0.65 to 1.1 for eight in ten. About a quarter of those were measured as diffusivities, which we multiplied by our own heat capacities. For 19 oxide and nitride films the median was 0.8 too, but that range was 0.5 to 1.6, and it predicted the changes between one laboratory's films no better than assuming none. In–Zn and In–Ga–Zn oxides read 0.45 to 0.75, and no oxide of Hf or Zr could be checked. Other temperatures are nearly unchecked, and the cold values can be much lower still, as Si₃N₄'s was at 100 K.", "at_300_k_w_per_m_k": 0.879, "along_x_y_and_z_at_300_k_w_per_m_k": [0.918, 0.867, 0.851], "by_temperature_w_per_m_k": {"100 K": 0.411, "150 K": 0.577, "200 K": 0.709, "250 K": 0.807, "300 K": 0.879, "400 K": 0.97, "500 K": 1.02, "600 K": 1.05}}, "dielectric_response": {"method": "Perturbation theory in r²SCAN+rVV10 by our DFT code, on a shifted 2×2×2 mesh, with the ions' part from the harmonic modes at Γ. One soft mode can dominate that part in a cell.", "known_error": "These weren't themselves checked against measurements. In 356 oxide cells both constants were a median 2% above those of a method in VASP, whose static constant erred by about 25% against measured oxides. That one was 1.6 to 1.8 times too high for five of nine films with much La or Zr, and only 0.4 to 0.6 of the four highest measured constants, those of Nb₂O₅, SrTa₂O₆, LaLuO₃ and a bismuth borate.", "electronic_dielectric_constant": 4.61, "static_dielectric_constant": 19.4, "mean_born_charges_e": {"Hf": 5.11, "O": -2.49, "Ti": 4.59}}, "run_times": ["r²SCAN+rVV10 relaxation, perturbation theory with a field and Allen–Feldman sums in our DFT code (99 atoms): 730 s on 16 vCPUs (AMD EPYC)."]}